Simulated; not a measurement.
{"formula": "Ag9AlS6", "space_group": "P1", "property": "relaxed structure and formation energy", "method": {"name": "r²SCAN", "program": "dft", "known_error": "On compounds other than oxides and halides in our tests, it missed measured formation enthalpies by 0.06 eV per atom and volumes by 1.6% on average. Its competing phases and elements may have used any of our builds. Put on one zero, their energies agreed within 0.13 meV per atom in nine of ten, but about one magnetic run in fifty ended in another state."}, "notes": ["DFT took every step of the relaxation. No distortion of lower symmetry was looked for, except any that an order of spins or orbitals brings, so the crystal may be unstable against one.", "The hull is built from a list of measured and predicted phases of these elements, in the same method. Most of those were relaxed by a learned potential and then loosely by DFT, which in a few left the potential's cell as it was.", "In our tests the cohesive energies of 22 transition metals missed by 0.4 eV per atom on average, and a compound carries its elements' errors in proportion.", "A label such as Ag1 counts that element's sites, in the structure's order.", "The formation energy is relative to fcc Ag, fcc Al and orthorhombic S₈.", "r²SCAN puts Cu's and Ag's filled d levels too high, so such a compound's gap is typically 0.6 to 1.1 eV too narrow, and can close."], "caution": "Some of these results are doubtful; see the notes after them.", "values": {"formation_energy_eV_per_atom": -0.321, "energy_above_hull_meV_per_atom": 1, "cohesive_energy_eV_per_atom": 3.27, "band_gap_eV": 0.47, "gap_is_direct": false, "least_direct_gap_eV": 0.48, "density_g_per_cm3": 6.28, "volume_Å3_per_atom": 19.65, "magnetic_order": "none", "dimensions_of_bonding": 3, "is_polar": true, "nearest_neighbours_Å": {"Al–S": 2.24, "Ag–S": 2.47}, "neighbours": {"Ag1": "4 S (2 at 2.53, 1 at 2.61 and 1 at 3.40 Å) and 4 Ag (1 at 2.98, 2 at 2.99 and 1 at 3.33 Å)", "Ag2": "4 S at 2.65 to 2.71 Å and 4 Ag at 2.87 to 3.09 Å [AgS₄ tetrahedron, angles 91 to 117°]", "Ag3": "4 S (3 at 2.54 to 2.62 and 1 at 3.06 Å) and 4 Ag at 2.96 to 3.14 Å [AgS₄ tetrahedron, uneven bonds, angles 90 to 122°]", "Ag4": "3 S (1 at 2.53, 1 at 2.65 and 1 at 2.73 Å) and 7 Ag at 2.87 to 3.19 Å", "Ag5": "4 S (3 at 2.55 to 2.75 and 1 at 3.19 Å) and 6 Ag at 2.88 to 3.29 Å [1 more S at 3.78 Å]", "Ag6": "3 S (1 at 2.51, 1 at 2.52 and 1 at 2.56 Å) and 4 Ag at 2.97 to 3.11 Å [AgS₃ trigonal plane]", "Ag7": "4 S at 2.57 to 2.75 Å and 4 Ag at 2.96 to 3.29 Å [AgS₄ tetrahedron, angles 101 to 116°]", "Ag8": "4 S at 2.58 to 2.75 Å and 5 Ag at 2.88 to 3.18 Å", "Ag9": "2 S at 2.47 and 2.48 Å (167° apart) and 7 Ag at 2.90 to 3.11 Å", "Al": "4 S (1 at 2.24, 2 at 2.25 and 1 at 2.26 Å) [AlS₄ tetrahedron, angles 106 to 115°]", "S1, S3 and S5": "1 Al at 2.24 to 2.25 Å and 4 Ag at 2.51 to 2.75 Å", "S2": "7 Ag at 2.52 to 2.72 Å", "S4": "1 Al at 2.26 Å and 5 Ag (4 at 2.47 to 2.73 and 1 at 3.19 Å)", "S6": "8 Ag at 2.48 to 3.40 Å"}, "shortest_distances_of_other_pairs_Å": {"Ag–Al": 3.64}, "lowest_mixture_of_other_formulas": [{"formula": "Ag2S", "space_group": "Cmcm", "share_of_atoms": 0.75, "formation_energy_eV_per_atom": -0.125, "structure_is_from": "the Materials Project"}, {"formula": "AgAlS2", "space_group": "I-42d", "share_of_atoms": 0.25, "formation_energy_eV_per_atom": -0.913, "structure_is_from": "the Materials Project"}], "energy_above_that_mixture_meV_per_atom": 1}, "structure": {"cell": {"a": 7.706, "b": 7.653, "c": 7.661, "alpha": 59.17, "beta": 59.29, "gamma": 59.47}, "sites": [["Ag", "1a", 0, 0, 0], ["Ag", "1a", 0.0409, 0.5417, 0.2891], ["Ag", "1a", 0.0156, 0.9469, 0.4994], ["Ag", "1a", -0.0397, 0.4622, 0.7285], ["Ag", "1a", 0.2572, 0.1721, 0.0219], ["Ag", "1a", 0.4985, 0.5232, 0.9798], ["Ag", "1a", 0.3839, 0.5429, 0.5473], ["Ag", "1a", 0.6576, 0.8262, 0.9453], ["Ag", "1a", 0.8025, 0.3699, 0.2205], ["Al", "1a", 0.4961, 0.0123, 0.4496], ["S", "1a", 0.1361, 0.144, 0.5786], ["S", "1a", 0.2686, 0.7735, 0.1964], ["S", "1a", 0.601, 0.1223, 0.0885], ["S", "1a", 0.6101, 0.1422, 0.5645], ["S", "1a", 0.6387, 0.6508, 0.5661], ["S", "1a", 1.0465, 0.5757, 0.9243]], "relaxed_in": "r²SCAN", "before_relaxation": {"source": "a calculated one from the Materials Project", "space_group": "P1", "cell": {"a": 7.676, "b": 7.792, "c": 7.932, "alpha": 63.22, "beta": 62.52, "gamma": 61.26}, "sites": [["Ag", "1a", 0, 0, 0], ["Ag", "1a", 0.0136, 0.598, 0.3692], ["Ag", "1a", 0.0413, 0.9482, 0.4563], ["Ag", "1a", 0.0969, 0.3727, 0.7436], ["Ag", "1a", 0.2418, 0.3176, 0.1085], ["Ag", "1a", 0.276, 0.6885, 0.7996], ["Ag", "1a", 0.4447, 0.5615, 0.4456], ["Ag", "1a", 0.6829, 0.9509, 0.9079], ["Ag", "1a", 0.8171, 0.3145, 0.2115], ["Al", "1a", 0.5111, 0.0106, 0.4603], ["S", "1a", 0.1526, 0.1312, 0.587], ["S", "1a", 0.2659, 0.781, 0.1835], ["S", "1a", 0.6003, 0.1573, 0.1247], ["S", "1a", 0.6289, 0.1501, 0.5673], ["S", "1a", 0.6321, 0.6683, 0.5607], ["S", "1a", 0.9613, 0.5824, 0.9558]]}}, "notes_on_the_results": {"notes": ["With a gap as narrow as this crystal's, r²SCAN can put the wrong valley lowest, as it does in Ge.", "The crystal's relaxation moved far from the starting structure.", "Through its 2 to 4 S, each Ag shares a face with 0 to 1 Ag, edges with 0 to 3 Ag, and corners with 11 to 16 Ag (Ag–S–Ag 68 to 166°) and 1 to 2 Al. Through its 4 S, Al shares corners with 17 Ag.", "Another structure of this formula, one from the Materials Project in space group P1 too but with its atoms arranged differently, lies 9 meV per atom above the crystal.", "The relaxed crystal is itself among the listed phases, one from Alexandria.", "No moments survive from a start with parallel spins.", "The band gap is indirect, from a point near k = (0.04, −0.03, 0) to Γ. At their nearest, the two edges' k-points lie 0.06 Å⁻¹ apart. The least direct gap lies at Γ. Here k is in the reciprocal axes of the conventional cell."]}, "run_times": {"relaxation_and_ground_state": ["The learned potential PET-MAD, first guess at the structure, which DFT may not use (16 atoms): 14 s on 4 vCPUs (Intel Xeon).", "r²SCAN single point, 5 runs (16 atoms): from 38 s (3×3×3 k-mesh, spin-polarised) to 1.7 min (192 k-points) on 4 vCPUs, summing to 5.8 min.", "r²SCAN single point (16 atoms, 3×3×3 k-mesh, spin-polarised): 12 s on 16 vCPUs (AMD EPYC).", "r²SCAN relaxation, 2 runs (16 atoms): 5 s (3×3×3 k-mesh, 12 steps) and 8 s (4×4×4 k-mesh, 16 steps) on one H100 GPU.", "r²SCAN relaxation (16 atoms, 3×3×3 k-mesh, 2 steps): 33 s on 4 vCPUs (Intel Xeon Platinum 8375C).", "r²SCAN relaxation (16 atoms, 4×4×4 k-mesh, 2 steps): 15 s on 16 vCPUs (AMD EPYC).", "r²SCAN single point with band energies, 3 runs (16 atoms, 4×4×4 k-mesh): from 36 s (bands at 8 k-points) to 1.7 min (bands at 228 k-points) on 4 vCPUs (Intel Xeon), summing to 3.3 min.", "Together these used 47 vCPU-minutes and 13 s of an H100."]}}